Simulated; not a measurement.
{"formula": "VCoPt14", "space_group": "P4/mmm", "property": "electric field gradients and quadrupole couplings", "method": {"name": "r²SCAN", "program": "dft", "known_error": "In our tests on 74 crystals, none a known magnet or with a U, 83 quadrupole couplings lay typically 10% from the measured ones, but small ones can be far off, and in four salts with nearly degenerate d orbitals Fe's Mössbauer splittings were mostly 1.6 to 3 times too large."}, "notes": ["Spin–orbit coupling is left out, which can move the gradients at and beside Pt. In our tests it moved some heavy elements' by next to nothing, and Bi's in Bi₂Se₃ by over half.", "The gradients are those of the magnetic state, whose order, uneven filling of the orbitals or slight distortion can give a site a gradient or an asymmetry that the structure's symmetry forbids.", "The remaining notes are on the crystal's structure and ground state.", "r²SCAN puts the magnetic metals Cr, Fe and Co too low in energy beside many of their compounds, so one that has been made can seem unstable, most of all where that element is among its competing phases.", "r²SCAN can give a metal moments that are too large, or that the real one lacks, and can choose the wrong order."], "caution": "Some of these results are doubtful; see the notes after them.", "structure": {"cell": {"a": 5.51, "c": 7.876}, "sites": [["V", "1a", 0, 0, 0], ["Co", "1c", 0.5, 0.5, 0], ["Pt", "1b", 0, 0, 0.5], ["Pt", "1d", 0.5, 0.5, 0.5], ["Pt", "2e", 0, 0.5, 0.5], ["Pt", "2f", 0, 0.5, 0], ["Pt", "8r", 0.249, 0.249, 0.2409]], "relaxed_in": "r²SCAN", "starting_structure": "a calculated one from the Alexandria database"}, "values": {"sites": null}, "ground_state": {"method": "r²SCAN", "program": "dft", "energy_above_hull_meV_per_atom": 20, "magnetic_order": "ferrimagnetic", "kind_of_order_is_decided_in_this_method": false}, "notes_on_the_results": {"notes": ["The gradients are for atoms at rest. Vzz is the tensor's principal value of largest size, in 10²¹ V/m², and η its asymmetry. A site's number counts its element's sites in the structure's order. None is given as a value, since a gradient at Pt didn't settle.", "The gradient at Pt1 didn't settle, since its Vzz of about −0.38 changes by 0.45 on a coarser mesh of k-points.", "At Pt2, Vzz = −2.63 along c and η = 0. A coarser mesh of k-points changes it by 13%.", "At Pt3, Vzz = +3.01 along c and η = 0.64. A coarser mesh of k-points changes it by 12%.", "At Pt4, Vzz = +7.72 at right angles to c (towards a neighbouring V) and η = 0.94.", "At Pt5, Vzz = +3.21 along its bonds to Pt and V and η = 0.08. A coarser mesh of k-points changes it by 6%.", "By Löwdin's projections, Pt3's d orbitals hold 8.95 electrons, and dxy + dx²−y² − (dxz + dyz)/2 − dz² is −0.01, with z along the axis of Vzz; Pt4's d orbitals hold 8.92 electrons, and dxy + dx²−y² − (dxz + dyz)/2 − dz² is +0.02, with z along the axis of Vzz; Pt5's d orbitals hold 8.95 electrons, and dxy + dx²−y² − (dxz + dyz)/2 − dz² is +0.01, with z along the axis of Vzz. These counts move charge from anions to cations, so they compare only between sites with like neighbours, and to about 0.03 electron. A positive imbalance makes Vzz more positive, but uneven p orbitals, which aren't counted, often outweigh it.", "Vzz at other sites: V −1.84, Co −3.27.", "At another element's site that isn't called unsure, a coarser mesh of k-points may change the gradient by up to a quarter, or by 0.04 × 10²¹ V/m² where it is small.", "The remaining notes are on the crystal's structure and ground state.", "The magnetic order is undecided, since the lowest states are too close to rank with confidence."]}, "run_times": {"this_property": ["r²SCAN single point with electric field gradients, 2 runs (16 atoms, spin-polarised, 800 eV cutoff): 1.7 min (392 k-points) and 5.4 min (768 k-points) on 16 vCPUs (Intel Xeon).", "r²SCAN single point (16 atoms, 864 k-points, spin-polarised): 2.9 min on 16 vCPUs (Intel Xeon).", "Together these used 2.7 vCPU-hours."]}}